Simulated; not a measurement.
{"formula": "La2In", "space_group": "P-6m2", "property": "Bader charges", "method": {"name": "r²SCAN, with Bader's analysis of the density", "program": "our DFT code", "known_error": "In our tests on over 100 crystals, our DFT code's and VASP's mean charges of an element differed by 0.01 e in the median, and by about 0.3 e at most, in perchlorates, where our DFT code's match a calculation with all the electrons."}, "notes": ["Sites are numbered by element in the order of the structure's list, and are given only where an element's atoms differ by 0.05 e or more.", "A Bader charge is not an oxidation state: in a salt it's usually smaller, and in an alloy it also counts how the atoms share the space.", "Our own script averages the atoms' charges, and gives any maximum of the density on a bond between two like atoms of a non-metal or metalloid to those atoms.", "Electrons between the atoms, as in an electride, count as an atom's unless the density has a maximum there."], "caution": "The crystal's structure or ground state is in some doubt; see the notes after the results.", "structure": {"cell": {"a": 5.703, "c": 7.085}, "sites": [["La", "1a", 0, 0, 0], ["La", "1d", "1/3", "2/3", 0.5], ["La", "2i", "2/3", "1/3", 0.228], ["In", "1b", 0, 0, 0.5], ["In", "1c", "1/3", "2/3", 0]], "relaxed_in": "r²SCAN", "starting_structure": "a calculated one from the Materials Project"}, "values": {"mean_charges_e": {"La": 0.89, "In": -1.79}, "charges_of_unlike_sites_e": {"La1": 0.99, "La2": 1.05, "La3": 0.77, "In1": -1.84, "In2": -1.74}, "mean_basin_volumes_Å3": {"La": 28.9, "In": 41.9}}, "ground_state": {"method": "r²SCAN", "program": "our DFT code", "energy_above_hull_meV_per_atom": 7, "magnetic_order": "antiferromagnetic"}, "notes_on_the_results": {"notes": ["The remaining notes are on the crystal's structure and ground state.", "The crystal's relaxation began in space group P6_3/mmc with 6 atoms in the primitive cell, and didn't keep that symmetry.", "Only some starts reach its moments, and DFT often gives such a metal moments that the real one lacks, so this one's may not be real."]}, "run_times": {"this_property": ["Our DFT code, r²SCAN single point with Bader charges (12 atoms, 324 k-points, spin-polarised): 33 s on 16 vCPUs (AMD EPYC)."]}}